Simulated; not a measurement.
{"formula": "ScVTe2O8", "space_group": "P2_1/c", "property": "point defect", "of": {"defect": "interstitial H"}, "method": {"name": "r²SCAN+rVV10 supercell at one k-point, searched from several starting structures in PBEsol, corrected for its size, and set against HSE06's band edges", "program": "VASP 6.6.1, with our DFT code for the band edges and the permittivity, and pydefect 0.10.1 for the correction"}, "notes": ["Charges from +1 to −1 were calculated, in a supercell of 96 atoms whose images lie 9.3 Å apart. There, at one mean-value k-point, away from Γ, VASP relaxed eleven defect structures with PBEsol, and then, with r²SCAN+rVV10, the best at each charge that the defect held. A relaxation stops, often at its first step in the second functional, once it is predicted to gain under 4 meV more in the first or 8 meV in the second, and that gain is counted. One that runs out of steps may have up to 50 meV left. The size correction (after Kumagai and Oba) uses a static permittivity of 14 to 26 by axis.", "Only its likeliest places were calculated, so a lower one may have been missed. Only the nearest neighbours are listed, so longer bonds may be left out.", "The remaining notes are on the crystal's structure and ground state.", "In our tests on thirteen oxides of pentavalent V, the gap in r²SCAN was from 13% narrower than the measured one to 30% wider, and more often wider."], "caution": "Some of these results are doubtful; see the notes after them.", "values": {"stable_charges": null, "transition_levels": null, "formation_energy_with_fermi_level_at_valence_band_top_eV": null, "formation_energy_with_fermi_level_in_mid_gap_eV": null}, "structure": {"cell": {"a": 7.786, "b": 5.072, "c": 17.851, "beta": 112.03}, "sites": [["Sc", "4e", 0.0205, 0.2278, 0.1745], ["V", "4e", 0.2891, 0.2091, 0.4273], ["Te", "4e", 0.2059, 0.6551, 0.0663], ["Te", "4e", 0.3505, 0.7389, 0.2798], ["O", "4e", 0.0309, 0.0986, 0.5708], ["O", "4e", 0.1043, 0.0877, 0.904], ["O", "4e", 0.1152, 0.5641, 0.2521], ["O", "4e", 0.2426, 0.5656, 0.8614], ["O", "4e", 0.2621, 0.0359, 0.2156], ["O", "4e", 0.3424, 0.0926, 0.5295], ["O", "4e", 0.3633, 0.5705, 0.1763], ["O", "4e", 0.46, 0.1262, 0.919]], "relaxed_in": "r²SCAN+rVV10", "starting_structure": "a calculated one from the Materials Project"}, "ground_state": {"method": "r²SCAN+rVV10", "program": "our DFT code", "energy_above_hull_meV_per_atom": 0, "magnetic_order": "none"}, "notes_on_the_results": {"notes": ["The band edges are HSE06's, by our DFT code, 4.0 eV apart. Aligned by the mean electrostatic potential, HSE06's valence-band top lies 0.52 eV below r²SCAN+rVV10's, and its conduction-band bottom 0.50 eV above r²SCAN+rVV10's, whose gap is 2.97 eV with the supercell's settings. These values leave out spin–orbit coupling, which hardly changes the ground state's gap. Unless it is said below, a deep level stays put while those edges move, so its depth changes by that edge's shift.", "The defect's levels aren't settled, since at a charge of −1 a run didn't finish or didn't settle.", "The study goes on without counting those runs of the defect, so none of the numbers below is settled. As the Fermi level rises through the gap, the defect's charge goes from +1 to 0. (+1/0) lies 2.59 eV above the valence-band top and 1.41 eV below the conduction-band bottom. A missing state could only deepen the donor level.", "At a charge of +1, it has 1 O at 0.98 Å. At a charge of 0, with one unpaired electron and 89% of the atoms' spin on one V, it has 1 O at 0.99 Å.", "Formation energy, not settled: 0.02 eV with the Fermi level in mid-gap (−1.98 eV at the valence-band top and 0.61 eV at the conduction-band bottom), under the conditions of growth that favour the defect most, with a chemical potential, counted from the element at 0 K, of −0.75 eV for H, in equilibrium with elemental Te, solid ScVO₄ from the Materials Project and solid H₂O from the Materials Project. Steam and other gaseous compounds are counted only as solids at 0 K, so in a crystal that hydrogen reduces easily the true energy is higher. Where the energy is below zero, the defect would form until it had moved the Fermi level. From H₂ gas at 1000 K and 1 bar, whatever else that would form, H⁺ costs −2.02 eV with the Fermi level at the valence-band top.", "At a charge of 0 the defect can capture a hole from the valence-band top, which frees 2.59 eV. Its luminescence isn't settled, since its levels aren't, so these numbers are only for information. The atoms then move, by 7.0 amu^½ Å in mass-weighted distance, and give 1.08 eV to phonons, so the emission peaks at 1.51 eV. Of that relaxation, 0.23 eV is the correction for the cell's size, mostly for the ions' polarisation beyond it. The motion and its forces are only those within the cell. By the forces that set off that motion, the phonons' mean energy is 74 meV, and so the Huang–Rhys factor is 15. That makes the band 0.66 eV wide at half its height in the cold, and 0.70 eV at 300 K. The two states' parabolas cross 0.53 eV up, which is the classical barrier to capture without light. Any error in HSE06's gap passes into these energies.", "At a charge of −1 at least one starting structure didn't settle, or rearranged the whole cell, and is left out. In r²SCAN+rVV10 the lowest state at a charge of −1 came from the proton's own structure, and lies 0.39 eV below the best from the other starting structures. From +1 to that state the H stays bonded to O, and the highest filled orbital then has its largest share, 36%, on one V."], "on_the_method": {"known_error": "This sort of defect wasn't checked systematically, but donors' levels deeper than 0.1 eV were 0.4 eV from measured ones on average, and anion vacancies' 0.6 eV; formation energies were 0.5 eV off for Schottky and Frenkel pairs, nearly all in halides, and a like calculation of neutral oxygen vacancies was 0.8 eV off."}}, "run_times": {"this_property": ["Our DFT code, r²SCAN single point, 2 runs (48 atoms): 14 s (18 k-points) and 27 s (70 k-points) on 16 vCPUs (AMD EPYC).", "Our DFT code, r²SCAN single point with band energies, 3 runs (48 atoms, 18 k-points): from 30 s (bands at 42 k-points) to 32 s (bands at 33 k-points) on 16 vCPUs (AMD EPYC), summing to 92 s.", "Our DFT code, HSE06 single point with band energies (48 atoms, 8 k-points, bands at 4 k-points): 4.1 min on 16 vCPUs (AMD EPYC).", "Our DFT code, r²SCAN single point with band energies (48 atoms, 32 k-points, bands at 4 k-points): 28 s on 16 vCPUs (Intel Xeon).", "Our DFT code, r²SCAN DFPT Γ-point phonons, permittivity and Born charges with their ground state (48 atoms, 18 k-points, further k-points of its own for the field's response): 5.2 min on 16 vCPUs (Intel Xeon).", "pydefect, finite-size charge corrections, 13 runs: 2 to 4 s each on 4 vCPUs (AMD EPYC), summing to 39 s.", "Its runs, timed or not, include those on the perfect crystal, and any on an element, but not those behind its hull of competing phases."]}}